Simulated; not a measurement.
{"formula": "La5Co2Te", "space_group": "I4/mcm", "property": "magnetic ordering temperature, exchange couplings and magnons", "method": {"name": "r²SCAN linear response, with a classical Monte Carlo", "program": "The DFT code and UppASD 6.0.2"}, "notes": ["These values belong to the calculated collinear order, which may well not be the real one, and another order would have others.", "The spins are turned slightly, with all the electrons free to relax, and the energy is mapped on E = −Σ J e·e over pairs of unit vectors, so a positive J favours parallel spins.", "The model leaves out anisotropy, which can hold a collinear order against a small gain.", "The Curie–Weiss temperature is much rougher than an ordering temperature, and can have the wrong sign where couplings compete.", "A coupling's neighbours are the number of such pairs that an atom of its first site has, on average.", "An element's sites are numbered as they come in the structure.", "The values leave out spin–orbit coupling.", "The remaining notes are on the crystal's structure and ground state.", "r²SCAN can give a metal moments that are too large, or that the real one lacks, and can choose the wrong order."], "caution": "Some of these results are doubtful; see the notes after them.", "values": {"curie_temperature_K": null, "mean_field_temperature_K": null, "curie_weiss_temperature_K": 19, "model_keeps_the_order": false, "magnon_bandwidth_meV": null, "mean_spins_by_hirshfeld_partitioning_μB": {"Co": 0.68}, "chief_couplings": [{"pair": "Co–Co", "distance_Å": 3.82, "neighbours": 1, "J_meV": 8.2}, {"pair": "Co–Co", "distance_Å": 4.21, "neighbours": 4, "J_meV": -2.4}, {"pair": "Co–Co", "distance_Å": 5.95, "neighbours": 2, "J_meV": -9.9}, {"pair": "Co–Co", "distance_Å": 7.26, "neighbours": 2, "J_meV": 4.2}, {"pair": "Co–Co", "distance_Å": 7.5, "neighbours": 1, "J_meV": 6.9}, {"pair": "Co–Co", "distance_Å": 8.8, "neighbours": 4, "J_meV": 2.9}]}, "structure": {"cell": {"a": 8.001, "c": 14.042}, "sites": [["La", "4c", 0, 0, 0], ["La", "16l", 0.1499, 0.6499, 0.1321], ["Co", "8h", 0.3313, 0.8313, 0], ["Te", "4a", 0, 0, 0.25]], "relaxed_in": "r²SCAN", "starting_structure": "a calculated one from the Alexandria database"}, "ground_state": {"method": "r²SCAN", "program": "dft", "energy_above_hull_meV_per_atom": 98, "magnetic_order": "ferrimagnetic", "kind_of_order_is_decided_in_this_method": false}, "notes_on_the_results": {"notes": ["In this calculation it is a metal. The moments on La1 (0.52 μB) and La2 (0.14 μB) count as induced, and not as spins. Induced moments are by Hirshfeld's partitioning. The spins of Co are given the atoms' own moments, by Hirshfeld's partitioning, since the DFT code's figure for the moment that turns with each is much smaller, or of the other sign. The magnons depend on that choice, and are rough.", "All of one atom's couplings add up to: Co +4.89 meV. The model fades them out between 12 and 24 Å, and each sum is of the faded ones, though the chief couplings are given whole.", "Cooled in UppASD, the model ends in a spiral or canted state, 26 meV per spin below this order. That gain is 91.3% of the cooled state's energy. In that state the Co–Co pairs at 5.95 Å that are parallel in this order have a mean cosine of −1.00, and the Co–Co pairs at 8.00 Å that are parallel in this order have a mean cosine of −1.00.", "In a classical Monte Carlo (UppASD) the cooled state orders at 165 K, against 218 K in mean field. Since that state isn't the collinear order that was calculated, neither of its temperatures is given as a value. Couplings from small turns may not hold so far from the calculated order, so they suggest only that turning some spins would lower it. Moments this small change their size as they turn, which the model leaves out, so the temperatures may be wrong by a factor of two or more.", "The response is on a k-mesh of 216 points, with a smearing of 0.1 eV.", "A metal's distant couplings converge slowly. In our test on 142 metals of up to 16 atoms, by the force theorem, a k-mesh 1.5 times as fine, with the couplings faded out by 36 Å, changed the mean-field temperature by a median 1%. It changed those stiffnesses and magnon speeds that we would give as values by a median 3%, and one in ten by over 14%, and it reversed the order's stability against small turns in 9 of the metals.", "The remaining notes are on the crystal's structure and ground state.", "The magnetic order is undecided, since the lowest states are too close to rank with confidence."]}, "run_times": {"this_property": ["r²SCAN single point (16 atoms, 32 k-points, spin-polarised, light settings): 27 s on 4 vCPUs (AMD EPYC).", "r²SCAN single point with exchange couplings (16 atoms, 6×6×6 k-mesh, spin-polarised): 23 min on 60 vCPUs (Intel Xeon).", "UppASD, classical Heisenberg Monte Carlo temperature scan with the model's ground state (4 spins and 1,040 couplings per cell, supercells of some thousands of spins): 6.2 min on 2 vCPUs (AMD EPYC).", "Together these used 23 vCPU-hours."]}}